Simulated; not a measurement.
{"formula": "Ca2MgZn2", "space_group": "C2/c", "property": "plasma frequency and Fermi velocity", "method": {"name": "r²SCAN", "program": "The DFT code and BoltzTraP2 26.3.1", "known_error": "In our tests on 28 metals, its plasma frequencies missed the measured ones by 13% in the median and were mostly too high, most of all in the magnets Fe and FeSn, at 1.7 and 2.6 times the measured."}, "notes": ["BoltzTraP2 interpolated the bands from 4976 irreducible k-points. The sums over the Fermi surface are at 300 K, without spin–orbit coupling. The plasma frequency is Drude's, unscreened. All electrons are taken to have one mean free path λ, which isn't calculated. Correlations that make electrons heavier are left out."], "values": {"plasma_frequency_eV": 3.98, "rms_fermi_velocity_1e5_m_per_s": 4.91, "resistivity_times_mean_free_path_1e-16_ohm_m2": 16.8, "lowest_plasma_frequency_eV": 3.29, "highest_plasma_frequency_eV": 4.54, "resistivity_times_mean_free_path_along_best_axis_1e-16_ohm_m2": 14.3, "resistivity_times_mean_free_path_along_worst_axis_1e-16_ohm_m2": 21.8}, "structure": {"cell": {"a": 10.352, "b": 5.962, "c": 8.381, "beta": 103.51}, "sites": [["Ca", "8f", 0.1476, 0.1457, 0.1468], ["Mg", "4e", 0, 0.6348, 0.25], ["Zn", "8f", 0.1434, 0.3504, 0.4998]], "relaxed_in": "r²SCAN", "starting_structure": "a calculated one from the Alexandria database"}, "ground_state": {"method": "r²SCAN", "program": "dft", "energy_above_hull_meV_per_atom": 9, "magnetic_order": "none"}, "notes_on_the_results": {"notes": ["The plasma frequency is 4.54 eV at 20° from a, 4.02 at 20° from the normal to the ab plane and 3.29 along b, with a root mean square of 3.98. On their own k-mesh, these sums have 0.63 states per eV and atom at the Fermi level.", "The resistivity times λ is 14.3 × 10⁻¹⁶ Ω m² at 6° from a, 15.9 at 6° from the normal to the ab plane and 21.8 along b, with a harmonic mean of 16.8."]}, "run_times": {"this_property": ["r²SCAN single point with band energies, 10 runs (10 atoms, 200 k-points): from 7 s (bands at 88 k-points) to 75 s (bands at 2,488 k-points) on 16 vCPUs, summing to 4.8 min.", "BoltzTraP2, band interpolation and Boltzmann transport, 4 runs (10 atoms, 6 bands): from 5 s (88 irreducible k-points) to 27 s (1,691 irreducible k-points) on 4 vCPUs (AMD EPYC), summing to 51 s.", "BoltzTraP2, band interpolation and Boltzmann transport (10 atoms, 6 bands, 4,976 irreducible k-points): 64 s on 32 vCPUs (AMD EPYC).", "Together these used 1.9 vCPU-hours."]}}